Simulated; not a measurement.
{"material": "amorphous Sb₄₈Te₅₂", "family": "infrared chalcogenide glasses", "design": {"base": "Te", "second": "Sb", "second_percent": 48, "third": null, "third_percent": 0, "fourth": null, "fourth_percent": 0}, "nominal_atomic_percent": {"Sb": 48.0, "Te": 52.0}, "method": "One cell of this glass, which learned potentials quenched from the melt and DFT then relaxed. One cell's values scatter about the glass's. The melts were cooled under a load, which was chosen to bring six trial glasses near their measured densities. So fast a quench leaves more disorder than a real glass has, and the composition may really crystallise or unmix. VASP then calculated the cells in r²SCAN+rVV10 at one k-point, without spin. A cell counts as relaxed if no force is over 0.15 eV/Å. A learned potential proposes how the ions follow a strain or a field, and directions in which it slides are pinned. That can leave one cell's modulus a fifth too high. The moduli are Voigt's averages, an upper bound. Neighbours are counted within 0.4 Å of the sum of their covalent radii but not across four-membered rings, and their means are over the atoms. The mean bond length averages each kind of bond's median. The formation energy is from the elements' crystals and molecules, whose runs had their own cutoff and k-meshes, with no correction. The electrons' responses are plain r²SCAN's. The spectrum is of independent electrons on a finer mesh, with the empty bands raised by HSE06's shift. Tauc's line is fitted where α is 100,000 to 400,000 per cm. The index is at 1550 nm, from that spectrum alone. The index leaves out the defects' absorption, below the Tauc gap or under 0.25 eV in r²SCAN. A nearly gapless cell's index can be a fifth from the others'.", "check_against_measurements": {"summary": "Against measurements on chalcogenide films and glasses, this method's mean error, and its root-mean-square error in a change, were: density 3% low and 4% (32 cases, and 1 with no value); Young's modulus 14% low and 20% (32 cases); index 7% high and 11% (18 cases); dielectric constant κ 4% high and 24% (8 cases, and 2 with no value); Tauc gap 22% low and 29% (27 cases). Over amorphous materials of all sorts, they were 1% high and 2% for 50 bond lengths, and 1% high and 13% for 53 coordination numbers. Between like materials the Tauc gap did no better than predicting no change. There were too few cases to judge dielectric constant κ. No formation energy or thermal conductivity was compared.", "properties": {"density": {"bar": "met", "least_change_taken_as_resolved": "10%"}, "Young's modulus": {"bar": "missed, with an error in a change of 20%, against a bar of 13% and 44% for predicting no change", "least_change_taken_as_resolved": "22%"}, "refractive index": {"bar": "missed, with an error in a change of 11%, against a bar of 3.5% and 22% for predicting no change", "least_change_taken_as_resolved": "13%"}, "mean bond length": {"bar": "missed, with an error in a change of 2.7% among films, against a bar of 2% and 22% for predicting no change", "least_change_taken_as_resolved": "4%"}, "mean coordination number": {"bar": "missed, with an error in a change of 13% (15% among films), against a bar of 10% and 69% for predicting no change", "least_change_taken_as_resolved": "17%"}}, "failed": {"Tauc gap, between like materials": "an error in a change of 29%, against a bar of 9% and 24% for predicting no change"}}, "atoms_in_the_cell": {"Sb": 48, "Te": 52}, "density_g_per_cm3": 5.894, "youngs_modulus_gpa": 20.891, "mean_coordination": 2.82, "mean_bond_length_angstrom": 2.908, "formation_energy_ev_per_atom": 0.027, "refractive_index": 5.803, "tauc_gap_ev": 0.466, "bulk_modulus_gpa": 18.069, "shear_modulus_gpa": 7.99, "hse06_gap_between_levels_at_gamma_ev": 0.697, "failures": ["It gave no response to a field. The electrons didn't reach self-consistency."], "structure_from_the_learned_potential": {"cubic_cell_side_angstrom": 14.944, "positions_angstrom": {"Sb": [[12.581, 12.198, 6.003], [8.724, 12.462, 12.365], [7.886, 8.601, 2.524], [10.099, 9.312, 10.116], [11.164, 14.646, 7.045], [9.371, 7.494, 12.212], [14.816, 6.367, 5.289], [5.285, 1.688, 2.603], [6.382, 5.385, 10.072], [1.034, 10.254, 6.657], [12.596, 11.914, 0.65], [3.508, 4.369, 2.862], [8.133, 11.046, 4.057], [9.399, 0.552, 3.506], [12.367, 13.122, 10.701], [10.216, 2.553, 14.244], [4.223, 8.692, 3.996], [10.987, 7.402, 14.762], [9.805, 6.973, 4.243], [8.845, 1.175, 10.295], [5.034, 13.307, 8.39], [13.536, 8.654, 13.036], [10.316, 4.426, 2.888], [3.167, 0.206, 9.6], [11.261, 7.874, 6.642], [0.87, 9.969, 11.689], [11.091, 0.767, 12.134], [6.667, 14.169, 14.767], [14.337, 2.77, 6.608], [4.997, 9.222, 10.471], [8.808, 4.038, 6.783], [13.664, 0.169, 3.378], [0.366, 4.499, 1.022], [2.5, 1.377, 7.074], [2.433, 10.051, 14.131], [0.815, 13.176, 9.172], [7.329, 8.495, 7.166], [2.332, 7.291, 10.67], [4.745, 4.957, 14.063], [0.222, 6.231, 13.634], [13.19, 2.484, 10.944], [0.098, 5.405, 10.843], [12.068, 8.378, 2.445], [13.593, 0.116, 14.055], [2.881, 7.246, 13.518], [10.527, 5.139, 11.02], [4.869, 2.409, 5.863], [3.985, 12.608, 2.563]], "Te": [[13.753, 0.374, 8.969], [9.676, 13.961, 14.613], [12.569, 1.91, 1.012], [1.506, 7.62, 7.391], [1.425, 3.892, 8.19], [4.453, 11.568, 12.714], [13.614, 9.017, 5.149], [1.947, 10.327, 3.928], [9.901, 13.231, 9.232], [4.63, 1.724, 11.471], [5.766, 10.602, 5.614], [11.527, 12.854, 3.155], [2.706, 0.359, 2.245], [5.14, 9.858, 1.598], [13.049, 5.775, 2.73], [7.084, 6.412, 5.078], [3.615, 13.702, 14.845], [12.811, 5.182, 6.977], [1.77, 6.657, 2.255], [7.453, 10.549, 9.68], [12.095, 4.591, 13.424], [6.513, 7.308, 12.3], [4.029, 13.925, 5.863], [4.962, 7.301, 8.276], [0.418, 1.782, 12.606], [9.114, 6.507, 8.566], [10.681, 2.594, 8.47], [7.885, 2.974, 3.902], [12.905, 7.299, 10.42], [8.587, 14.301, 5.918], [6.593, 2.833, 8.119], [13.493, 11.188, 8.758], [8.166, 3.569, 11.971], [6.588, 13.92, 2.846], [3.691, 4.521, 10.851], [5.69, 5.702, 1.72], [8.901, 5.684, 0.698], [14.304, 9.606, 1.058], [0.122, 13.303, 0.836], [9.823, 10.364, 6.323], [2.735, 3.193, 14.868], [11.702, 1.803, 4.746], [7.08, 10.724, 13.972], [6.59, 14.314, 11.713], [3.235, 11.071, 8.8], [0.044, 13.65, 5.541], [0.581, 12.88, 11.962], [6.475, 2.043, 0.052], [0.527, 2.761, 3.97], [9.569, 9.963, 0.62], [4.034, 5.115, 5.59], [11.373, 10.806, 12.358]]}}, "structure_relaxed_by_dft": {"cubic_cell_side_angstrom": 15.206, "positions_angstrom": {"Sb": [[12.781, 12.404, 6.145], [8.552, 12.474, 12.167], [7.952, 9.069, 2.614], [10.305, 9.441, 10.287], [11.421, 14.893, 7.223], [9.355, 7.807, 12.487], [15.195, 6.371, 5.295], [5.554, 1.696, 2.695], [6.376, 5.504, 10.17], [1.014, 10.201, 6.659], [12.882, 12.112, 0.874], [3.768, 4.126, 2.753], [8.398, 11.462, 4.287], [9.58, 0.562, 3.643], [12.555, 13.477, 10.946], [10.14, 2.747, 14.477], [4.354, 8.871, 4.249], [11.089, 7.901, 15.16], [10.012, 7.157, 4.473], [8.975, 1.347, 10.473], [5.113, 13.371, 8.48], [13.748, 8.911, 13.217], [10.753, 4.669, 3.12], [3.232, 0.142, 9.597], [11.475, 7.742, 6.933], [0.829, 10.251, 11.893], [11.05, 0.844, 12.469], [6.72, 14.537, 14.708], [14.659, 2.66, 6.708], [4.854, 9.362, 10.429], [8.959, 4.064, 6.924], [13.939, 0.213, 3.495], [0.574, 4.736, 0.96], [2.678, 1.293, 7.04], [2.35, 10.199, 14.38], [0.684, 13.576, 9.354], [7.644, 8.663, 7.3], [2.482, 7.546, 10.906], [4.9, 5.149, 14.269], [0.189, 6.406, 13.78], [13.447, 3.01, 11.677], [15.205, 5.523, 10.99], [12.256, 8.644, 2.506], [13.441, 0.061, 14.49], [2.848, 7.406, 13.76], [10.574, 5.422, 11.328], [5.12, 2.318, 5.905], [4.388, 12.86, 2.594]], "Te": [[13.943, 0.471, 9.493], [9.714, 14.201, 14.304], [12.302, 1.795, 1.211], [1.935, 7.61, 7.105], [1.523, 3.67, 8.311], [4.4, 11.586, 12.928], [13.915, 8.913, 5.352], [2.188, 10.638, 4.072], [10.042, 13.664, 9.563], [4.405, 1.799, 11.495], [6.04, 10.754, 5.797], [11.703, 12.991, 3.309], [2.971, 0.251, 2.208], [5.295, 9.893, 1.735], [13.303, 6.02, 2.656], [7.365, 6.425, 5.232], [3.687, 13.781, 15.104], [13.285, 5.146, 7.127], [1.779, 6.97, 2.117], [7.693, 10.633, 9.765], [12.187, 4.641, 13.762], [6.556, 7.429, 12.288], [4.332, 14.07, 5.916], [5.177, 7.419, 8.29], [0.146, 1.778, 13.343], [9.27, 6.456, 8.698], [10.861, 2.707, 8.788], [8.116, 3.045, 3.893], [13.136, 7.52, 10.684], [8.811, 14.538, 6.106], [6.708, 2.851, 8.204], [13.625, 11.573, 9.021], [8.288, 3.784, 12.202], [7.144, 13.627, 2.633], [3.685, 4.764, 10.941], [5.79, 5.738, 1.657], [9.346, 5.854, 0.887], [14.569, 9.791, 1.282], [0.009, 13.7, 0.921], [10.22, 10.278, 6.559], [2.779, 3.398, 14.866], [11.875, 1.688, 4.979], [6.98, 10.921, 14.143], [6.545, 14.557, 11.818], [3.183, 11.265, 8.876], [0.003, 13.824, 5.549], [0.625, 13.129, 12.169], [6.454, 2.128, 15.206], [0.524, 2.608, 4.02], [9.556, 10.311, 0.621], [4.198, 4.961, 5.497], [11.405, 10.904, 12.473]]}}, "run_times": ["melt and quench on a learned NEP in LAMMPS, and an anneal on PET-MAD-S 1.6, 6 runs (100 atoms): 1,393 to 1,902 s each on 4 vCPUs (AMD EPYC).", "r²SCAN+rVV10 relaxation in VASP, 5 runs (100 atoms): 757 to 2,739 s each on 16 vCPUs (AMD EPYC).", "r²SCAN response to a field in VASP, 2 runs (100 atoms): 3,946 to 4,266 s each on 16 vCPUs (AMD EPYC).", "r²SCAN+rVV10 force constants in VASP, 2 runs (100 atoms): 602 to 1,017 s each on 16 vCPUs (AMD EPYC).", "r²SCAN+rVV10 elastic constants in VASP, 5 runs (100 atoms): 838 to 1,742 s each on 16 vCPUs (AMD EPYC, Intel Xeon).", "HSE06 levels in VASP, 3 runs (100 atoms): 186 to 257 s each on 16 vCPUs (AMD EPYC).", "r²SCAN optical spectrum in VASP, 3 runs (100 atoms): 931 to 998 s each on 16 vCPUs (AMD EPYC).", "r²SCAN response to a field in VASP, with no result: 12,854 s on 16 vCPUs (AMD EPYC)."]}